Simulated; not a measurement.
{"formula": "Ti8O13", "space_group": "R-3", "property": "band gap", "method": {"name": "HSE06, without phonons or spin–orbit coupling", "program": "dft", "known_error": "In our tests on seven magnetic oxides of Ti or V, HSE06's gap was 0.9 to 2.2 eV wider than the measured one."}, "notes": ["Whether the gap is direct is judged in the zone of the magnetic cell, which is twice as large as the crystal's primitive cell and folds its bands.", "HSE06 can hold up moments and open a false gap in a compound that is really a metal, as many with one d electron or a mixed valence are.", "The remaining notes are on the crystal's structure and ground state.", "r²SCAN+U can choose the wrong magnetic order, or give one to a crystal that really has none.", "A U can give moments to a compound with one d electron that really has none, as it does the metal SrVO₃, and VO₂, whose ions really pair."], "values": {"band_gap_eV": 1.84, "gap_type": "direct", "least_direct_gap_eV": 1.84, "sizes_of_the_largest_moments_within_atomic_spheres_μB": {"Ti": 0.63}}, "structure": {"cell": {"a": 7.906, "c": 14.032}, "sites": [["Ti", "6c", 0, 0, 0.271], ["Ti", "18f", 0.0141, 0.2433, 0.9159], ["O", "3a", 0, 0, 0], ["O", "18f", 0.0177, 0.2007, 0.1684], ["O", "18f", 0.0822, 0.2398, 0.666]], "relaxed_in": "r²SCAN+U (U = 1.4 eV on Ti)", "starting_structure": "a calculated one from the Materials Project"}, "ground_state": {"method": "r²SCAN+U", "program": "dft", "energy_above_hull_meV_per_atom": 29, "band_gap_eV": 1.05, "magnetic_order": "antiferromagnetic"}, "run_times": {"this_property": ["HSE06 single point (42 atoms, 16 k-points, spin-polarised): 5.8 min on 16 vCPUs (AMD EPYC)."]}}